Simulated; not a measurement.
{"material": "amorphous Sn₆₂In₃₈ oxide", "nominal_atomic_percent": {"In": 13.52, "O": 64.41, "Sn": 22.06}, "how_its_cells_were_made": "The learned potential PET-MAD-S 1.6 cooled 6 melts of about 103 atoms (starting temperature 3400 to 3700 K) at 75 to 82 K/ps, with its pressure corrected to DFT's, to 45% of their starting temperature, and then to 300 K in a few ps. VASP, in r²SCAN+rVV10 without spin, then relaxed each glass's atoms and volume at 0 K. Springs kept the hot anions from pairing. So fast a quench leaves more disorder than a real glass has, and the composition may really crystallise or unmix.", "cell": "Number 1 of 6. One cell's values scatter about the glass's.", "atoms_in_the_cell": {"In": 14, "O": 65, "Sn": 22}, "structure": {"method": "A learned potential's quench, last relaxed in r²SCAN+rVV10 by our DFT code.", "cubic_cell_side_angstrom": 10.904, "positions_angstrom": {"In": [[7.93, 10.68, 10.74], [7.72, 8.37, 8.5], [6.87, 7.94, 5.26], [7.55, 5.18, 7.45], [0.47, 0.58, 0.21], [0.21, 6.18, 3.76], [7.68, 0.15, 5.86], [1.7, 8.97, 8.91], [3.26, 0.21, 1.9], [8.3, 7.12, 1.73], [1.22, 0.78, 4.66], [2.97, 5.98, 9.94], [9.73, 9.58, 3.06], [6.24, 2.23, 8.01]], "O": [[1.77, 6.92, 5.15], [4.52, 4.48, 9.82], [1.56, 9.98, 1.14], [1.35, 2.42, 0.08], [6.04, 9.8, 4.59], [8.57, 3.75, 5.94], [8.94, 6.63, 8.17], [2.58, 7.86, 10.61], [10.28, 1.98, 4.35], [3.68, 0.94, 10.88], [9.13, 5.55, 3.0], [5.03, 6.63, 5.84], [7.5, 2.8, 3.53], [5.97, 4.86, 3.74], [9.98, 4.22, 10.14], [3.82, 9.49, 8.66], [5.77, 0.87, 6.44], [10.9, 5.23, 5.8], [6.22, 0.98, 9.68], [6.19, 8.87, 7.11], [10.6, 10.88, 6.41], [5.16, 6.41, 0.81], [7.33, 3.85, 9.2], [4.29, 8.13, 3.21], [3.21, 10.42, 3.92], [10.0, 8.25, 1.59], [0.11, 6.07, 0.71], [1.97, 1.62, 2.83], [0.82, 10.89, 9.13], [7.76, 6.17, 5.62], [5.95, 3.94, 6.81], [9.7, 3.12, 1.55], [2.91, 4.58, 6.78], [8.3, 1.43, 7.39], [5.34, 0.72, 2.69], [0.74, 9.66, 4.36], [6.53, 9.2, 10.04], [9.43, 1.41, 10.09], [0.64, 8.05, 7.28], [2.4, 4.6, 0.41], [2.7, 0.75, 6.28], [7.7, 9.5, 1.67], [4.63, 9.65, 1.05], [3.58, 2.33, 8.61], [3.49, 5.31, 3.74], [7.6, 1.52, 1.17], [10.89, 8.12, 9.97], [8.09, 6.35, 10.75], [10.1, 0.32, 1.82], [8.44, 0.07, 3.94], [8.45, 9.11, 6.32], [0.33, 2.45, 7.55], [1.54, 2.92, 5.24], [8.96, 9.97, 9.03], [4.15, 3.13, 1.72], [1.59, 7.47, 2.7], [9.79, 7.84, 4.38], [0.95, 5.56, 8.79], [6.85, 3.98, 0.89], [6.1, 6.57, 8.63], [0.99, 4.36, 2.85], [3.54, 8.94, 6.01], [4.14, 2.88, 4.73], [2.97, 6.97, 8.07], [6.72, 7.49, 3.08]], "Sn": [[5.92, 9.57, 2.57], [4.9, 10.38, 10.07], [10.01, 0.66, 8.22], [4.36, 10.73, 5.57], [2.4, 2.58, 7.08], [7.9, 4.7, 4.28], [2.56, 8.47, 4.19], [10.14, 6.24, 9.74], [2.72, 3.41, 3.37], [1.46, 6.12, 6.94], [0.47, 4.09, 0.88], [8.46, 3.08, 10.8], [4.59, 4.68, 5.51], [10.49, 3.28, 5.86], [3.35, 2.91, 10.59], [6.02, 2.52, 2.16], [6.25, 5.4, 10.36], [4.6, 7.83, 7.46], [4.94, 6.32, 2.74], [9.04, 1.67, 2.81], [0.97, 8.03, 0.89], [10.42, 8.93, 5.95]]}}, "density": {"method": "The volume that VASP's r²SCAN+rVV10 gave after the learned potential's quench.", "known_error": "It was 4% from the measured density (root mean square) in 45 oxide glasses and dense films.", "g_per_cm3": 6.74}, "thermal_conductivity": {"method": "Calculated by the harmonic theory of Allen and Feldman, in r²SCAN+rVV10 without spin, by our plane-wave PAW DFT code. That relaxed the cell's atoms again at its volume, to 0.003 eV/Å, and found its force constants by perturbation theory, at 500 eV and Γ. They were interpolated to 4×4×4 wavevectors, with the long-ranged forces of the Born charges. A mode's diffusivity sums its couplings to the others by the heat flux, and we gave that sum's delta function a Gaussian's standard deviation of 1 meV, which is four spacings of the lower half of the modes. The modes have Bose–Einstein statistics, and the structure is frozen at every temperature. Anharmonicity, the long free paths of sound waves, any electrons' heat and a film's interfaces are left out.", "known_error": "It usually reads low, and it failed its check on films. For about 55 bulk oxide glasses at room temperature, it gave a median 0.8 of the measured value, and 0.65 to 1.1 for eight in ten. About a quarter of those were measured as diffusivities, which we multiplied by our own heat capacities. For 19 oxide and nitride films the median was 0.8 too, but that range was 0.5 to 1.6, and it predicted the changes between one laboratory's films no better than assuming none. In–Zn and In–Ga–Zn oxides read 0.45 to 0.75, and no oxide of Hf or Zr could be checked. Other temperatures are nearly unchecked, and the cold values can be much lower still, as Si₃N₄'s was at 100 K.", "at_300_k_w_per_m_k": 0.775, "along_x_y_and_z_at_300_k_w_per_m_k": [0.778, 0.777, 0.771], "by_temperature_w_per_m_k": {"100 K": 0.424, "150 K": 0.562, "200 K": 0.659, "250 K": 0.727, "300 K": 0.775, "400 K": 0.834, "500 K": 0.867, "600 K": 0.886}}, "dielectric_response": {"method": "Perturbation theory in r²SCAN+rVV10 by our DFT code, on a shifted 2×2×2 mesh, with the ions' part from the harmonic modes at Γ. One soft mode can dominate that part in a cell.", "known_error": "These weren't themselves checked against measurements. In 356 oxide cells both constants were a median 2% above those of a method in VASP, whose static constant erred by about 25% against measured oxides. That one was 1.6 to 1.8 times too high for five of nine films with much La or Zr, and only 0.4 to 0.6 of the four highest measured constants, those of Nb₂O₅, SrTa₂O₆, LaLuO₃ and a bismuth borate.", "electronic_dielectric_constant": 4.41, "static_dielectric_constant": 16.0, "mean_born_charges_e": {"In": 3.36, "O": -2.1, "Sn": 4.06}}, "run_times": ["r²SCAN+rVV10 relaxation, perturbation theory with a field and Allen–Feldman sums in our DFT code (101 atoms): 852 s on 16 vCPUs (AMD EPYC)."]}